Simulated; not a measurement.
{"series": "Exchange of hydroxide, oxide or water for H₂O₂, to give W(VI) with n × peroxide, at a net charge of 0", "what_changes": "the number of ligands, n", "about": "These values are gathered from the members' own records, and the series may have further members that aren't given here. A pair of members is compared in the methods that have both. The methods disagree on it if two put it in opposite orders, each by more than any stated margin, and it's otherwise too close to tell if one is within that margin. Signs are counted likewise. A percentage is null where the mean size is within the margin. Agreement between methods doesn't show that they're right.", "quantities": [{"quantity": "log₁₀ K of exchange, with 12 outer waters", "methods_and_checks": ["Single points in def2-TZVPD and SMD water, with any CCSD(T) in a local approximation (DLPNO) and near its basis limit, on B3LYP-D4's structures and vibrations of the lowest forms that a learned potential proposed, at 25 °C. Any CCSD(T) has ωB97M-V's outer waters. All methods share their arrangements, which scatter by about 6 kJ/mol a solute, so small differences between members may be chance. We found too few measured constants of this sort to check it. As a rough guide, this is the check of our binding constants. Against 553 binding constants that were measured, or follow from measured constants, ωB97M-V's values with 12 outer waters were 2.5 powers of ten off on average (50% of their mean size), with a mean error of +1.8.", {"for": ["n = 1", "n = 2"], "about": "The local approximation can err more for a metal's oxo ions than for other species. On seven such reactions it was within 0.04 eV of canonical CCSD(T) for four, and off by 1.0, 2.2 and 2.3 powers of ten for the rest, the last being for HMnO₄'s pKa with no outer waters, which it puts at −2.0 against the canonical −4.3 (about 50% off)."}], "members": [{"member": "n = 1", "note": "[WO₂(OH)₂(H₂O)₂] + H₂O₂ ⇌ [WO(O₂)(OH)₂(H₂O)₂] + H₂O.", "ωB97M-V": 3.6, "PBE0-D3(BJ)": 2.8, "r²SCAN-D4": 4.3, "CCSD(T)": 3.7}, {"member": "n = 2", "note": "[WO(O₂)(OH)₂(H₂O)₂] + H₂O₂ ⇌ [WO(O₂)₂(H₂O)₂] + 2 H₂O.", "ωB97M-V": 2.9, "PBE0-D3(BJ)": 5.2, "r²SCAN-D4": 4.3}, {"member": "n = 3", "note": "[WO(O₂)₂(H₂O)₂] + H₂O₂ ⇌ [WO(H₂O₂)(O₂)₂(H₂O)] + H₂O. Its record lists a doubt.", "ωB97M-V": -3.1, "PBE0-D3(BJ)": -2.5, "r²SCAN-D4": -2.5}]}, {"quantity": "log₁₀ K of exchange, with no outer waters", "methods_and_checks": ["Single points in def2-TZVPD and SMD water, with any CCSD(T) in a local approximation (DLPNO) and near its basis limit, on B3LYP-D4's structures and vibrations of the lowest forms that a learned potential proposed, at 25 °C. Each species' form was chosen by ωB97M-V, allowing for outer waters, and so needn't be its lowest without them, or in another method. We found too few measured constants of this sort to check it. As a rough guide, this is the check of our binding constants. Against 553 binding constants that were measured, or follow from measured constants, ωB97M-V's values with no outer waters were 9.3 powers of ten off on average (185% of their mean size), with a mean error of +9.3.", {"for": ["n = 1", "n = 2"], "about": "The local approximation can err more for a metal's oxo ions than for other species. On seven such reactions it was within 0.04 eV of canonical CCSD(T) for four, and off by 1.0, 2.2 and 2.3 powers of ten for the rest, the last being for HMnO₄'s pKa with no outer waters, which it puts at −2.0 against the canonical −4.3 (about 50% off)."}], "members": [{"member": "n = 1", "note": "[WO₂(OH)₂(H₂O)₂] + H₂O₂ ⇌ [WO(O₂)(OH)₂(H₂O)₂] + H₂O.", "ωB97M-V": 2.6, "PBE0-D3(BJ)": 2.0, "r²SCAN-D4": 4.2, "LC-ωPBE-D3(BJ)": 2.0, "CCSD(T)": 2.7}, {"member": "n = 2", "note": "[WO(O₂)(OH)₂(H₂O)₂] + H₂O₂ ⇌ [WO(O₂)₂(H₂O)₂] + 2 H₂O.", "ωB97M-V": 2.4, "PBE0-D3(BJ)": 3.0, "r²SCAN-D4": 3.6, "LC-ωPBE-D3(BJ)": 2.4}, {"member": "n = 3", "note": "[WO(O₂)₂(H₂O)₂] + H₂O₂ ⇌ [WO(H₂O₂)(O₂)₂(H₂O)] + H₂O. Its record lists a doubt.", "ωB97M-V": -4.0, "PBE0-D3(BJ)": -3.5, "r²SCAN-D4": -3.5, "LC-ωPBE-D3(BJ)": -4.2}]}, {"quantity": "the product's shortest bond from the centre to that ligand, in Å", "methods_and_checks": ["B3LYP-D4 in C-PCM water, with no outer waters. Each species' form was chosen by ωB97M-V, allowing for outer waters, and so needn't be its lowest without them, or in another method."], "members": [{"member": "n = 1", "note": "In [WO(O₂)(OH)₂(H₂O)₂].", "B3LYP-D4": 1.948}, {"member": "n = 2", "note": "In [WO(O₂)₂(H₂O)₂].", "B3LYP-D4": 1.935}, {"member": "n = 3", "note": "In [WO(H₂O₂)(O₂)₂(H₂O)].", "B3LYP-D4": 1.937}]}]}